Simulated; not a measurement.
{"title": "A matched pair for the selective deposition of Al₂O₃: AlMe₃, with no inhibitor, on W(110) and on SiO₂", "precursor": "AlMe₃ [trimethylaluminium]", "series": ["Selective deposition: AlMe₃ [trimethylaluminium], with no inhibitor, on two surfaces. The first is each member in turn, and the second is amorphous SiO₂ with 4.1 OH per nm²", "Selective deposition: each precursor, with no inhibitor, on two surfaces. The first is bare W(110), and the second is amorphous SiO₂ with 4.1 OH per nm²"], "method": "Plane-wave PAW DFT, on periodic slabs. Learned potentials quenched any glass and proposed the poses and paths, and r²SCAN+rVV10 refined the lowest, so it gives the structures, bond lengths and charges. The other functionals' energies are single points on those structures, with hybrids only where the slab has a gap. A lower pose or path may exist, and only a few sorts of first reaction were searched.", "known_errors": "Such calculations failed our test of whether they predict a measured selectivity. A kinetic rule, which we fixed beforehand, turned their energies into a call of growth on one surface, on the other, or with no selectivity. It was right for 22 of 50 published cases (44%), where always saying “no selectivity” is right for 25. Of the 25 selective cases it got 6 and had 3 backwards, and it called 9 of the other 25 selective. Where all the functionals agreed it was right for 19 of 38. On 24 further cases it got 11, as does that same guess. This tests the slabs, the energies and that rule together, and says nothing of any one energy's accuracy. The simpler comparisons of rates that are given here weren't tested themselves, and neither they nor the methods' agreement should be read as a forecast of whether or where a film grows. Each surface is one small, ideal patch, which is taken to stay as it is. A rate is that of the most reactive site that was found, however scarce, so a face with few such sites can seem as reactive as one with many. Steps, grain boundaries, dirt, later reactions, the precursor's decomposition in the gas and the growth of nuclei are left out, so a ratio of first steps' rates isn't a film's selectivity. This method's transition states missed our check against measurements: r²SCAN+rVV10 put 18 of 19, mostly of small molecules on silicon and metals, lower against the gas than experiments do, and was off by 0.38 eV on average (76% of their mean size, or 3.7 decades in a rate at 250 °C), and rev-vdW-DF2 by 0.30 eV (59%). A second check judged r²SCAN+rVV10's mean errors by pass marks that we fixed beforehand. Its measurements are mostly of small molecules, and its desorptions mostly of weakly bound ones, near 200 K. The 55 free-energy barriers to desorption from metals were 22% off, mostly too high, which passes, but is no better than guessing one value for all (rev-vdW-DF2 was 30% off, mostly too low, and misses). Without Au and Ag r²SCAN+rVV10's error is 32%, which would miss. The 31 on bare oxides and graphite were 18% off, which passes (rev-vdW-DF2 was 29% off, and misses). The 20 prefactors of desorption were 1.5 decades off, mostly too high, which only just passes, but is no better than guessing one value for all. The 16 free-energy barriers to a first reaction on metals were 26% off, mostly too low, which misses (rev-vdW-DF2 was 26% off, mostly too low, and misses). The 14 free-energy barriers to a layer's decomposition on metals were 51% off, mostly too high, which misses, and is no better than guessing one value for all (rev-vdW-DF2 was 50% off, and misses). The worst was four times too high, in a perfect layer that left its fragments no free site, and 3 more layers gave no value. The 10 chances that a precursor reacts at a collision were 4.2 decades off, too high in 8, which misses, and is no better than guessing one value for all (rev-vdW-DF2 was 4.0 decades off, too high in 8, and misses). About half of those references are our estimates from the dose that saturates a face, whereas the calculation is for its best site. The 12 chances that H₂ or CH₄ reacts at a collision with a metal were 1.6 decades off, too high in 12, which passes (rev-vdW-DF2 was 1.0 decades off, too high in 10, and passes). The 43 full layers' densities were 27% off, which misses. On metals the outcome was right for 42 of 43 molecules that react on heating, and 18 of 27 that leave whole, which misses. Another 5 of its slowest cases hadn't ended. No rate was checked for a precursor of Mo, Ru or Hf, on a native oxide, or for any precursor on a layer. The SiO₂ slab isn't in its lowest form. The values here count from the slab as it was prepared, unless they say otherwise.", "definitions": "Energies are electronic ones, in eV, with no zero-point term. A binding energy, a top and a reaction energy count from the surface and the molecule apart, and are negative where they lie lower. A reaction's top is its highest saddle, or what stands in for one, and its products may lie higher still. Its barrier is that top above the whole molecule's bound state, as it's given. No barrier was searched between that state and the gas or a path's start, so the desorption barrier is taken as the binding's size. A reaction's values are those of the site where its path was followed, and its product may lie lower at another. A table of the fastest reaction's rates takes each method's own fastest at each temperature. A star marks what is bound to the surface, and ·H a molecule or ligand that has taken up a hydrogen.", "rates": {"about": "Rates are by transition-state theory, from each named method's energies on r²SCAN+rVV10's structures, with a value for each temperature. The spread is the range of the methods' logarithms. rev-vdW-DF2 and optB88-vdW are close kin, so their agreement shows little. Gases are ideal, with their translation, rigid rotation, symmetry number and spin. Calculated vibrations are r²SCAN+rVV10's harmonic ones, of the whole molecule and of the surface's light atoms that it engages. A small imaginary one counts as real, and any under 50 cm⁻¹ is raised to that. Estimated vibrations come from a rule of ours, which turns a gas's rigid motions into soft vibrations and is fitted to calculated ones, so their prefactors are only typical ones. On 919 calculated states, most of them outside that fit, it misses the free energy's thermal part by 12% on average (about 13-fold in a rate at 280 °C), and by far more with bulky ligands, so it's shifted to match a like calculated state where there is one. Every site is taken to cover 0.2 nm², to match the calculated one, to ignore its neighbours and to trap each molecule that strikes it while it's empty. Desorption follows from that by detailed balance. “At once” marks a constant over kT/h, about 10¹³ s⁻¹, where this theory fails and no spread is given. A reaction's rate is how fast an unreacted site is converted for good, if that were its only reaction. A product can fall back until its by-product leaves, or until a further step uses it up, which is assumed to take a second. Only the time that a site spends unreacted is counted, so a rate can exceed that step's. A reaction with no barrier, whose product lies below the bound molecule, is taken straight from the gas, with no wait as that molecule, so its rate is an upper limit. An H atom that splits off an arriving molecule on a metal is assumed not to return. The rate includes the wait for a molecule, so it can't exceed the collisions, and methods that all reach that limit may still differ on the barrier. Tunnelling, other conformers and a weakly bound molecule's free gliding are left out, so the spread isn't the whole error. These are single steps on an ideal face, and not rates of growth.", "celsius": [150, 250, 350], "pressures_Pa": {"precursor": 10}}, "surfaces": {"W(110)": {"is": "bare W(110)", "work_function_eV": {"r²SCAN+rVV10": 4.99}}, "SiO₂": {"is": "amorphous SiO₂ with 4.1 OH per nm²", "note": "This is one patch of 1.5 nm² of one glass, whose sites differ from each other and from other patches'. It has strained small rings, and hollows about 5 Å deep.", "slab's_band_edges_from_the_vacuum_eV": {"r²SCAN+rVV10": {"highest_filled": -8.15, "lowest_empty": -1.93}, "HSE06-D3(BJ)": {"highest_filled": -9.09, "lowest_empty": -1.75}}}}, "precursor_on_the_clean_surfaces": {"W(110)": {"cell": "1.13 nm², 64 atoms before the gas, 3×3 k-points and 510 eV", "whole_molecule": {"held_by": "3 bonds between its Al and the face's W and 3 bonds between its C and the face's W", "shortest_distances_Å": {"its Al to the face's W": 2.69, "its C to the face's W": 2.55}, "bader_charge_of_the_bound_molecule_e": 0.02, "binding_energy_eV": {"r²SCAN+rVV10": -2.26, "rev-vdW-DF2": -1.84, "optB88-vdW": -1.7, "spread": "0.56 eV (25%)"}, "vibrations": "calculated", "desorption": {"log10_prefactor_per_second_at_250_C": 19.8, "log10_rate_constant_per_second": {"r²SCAN+rVV10": [-6.9, -1.7, 1.7], "rev-vdW-DF2": [-1.9, 2.3, 5.1], "optB88-vdW": [-0.3, 3.6, 6.2], "spread": [6.6, 5.3, 4.5]}}}, "fastest_reaction_by_r²SCAN+rVV10_at_250_C": {"equation": "AlMe₃ → AlMe₂* + Me*", "doubts": ["Some of these results are doubtful; see the notes after them."], "sort": "scission of its Al–Me bond", "bader_charge_of_the_gas's_atoms_at_its_end_e": -0.25, "reaction_energy_eV": {"r²SCAN+rVV10": -3.26, "rev-vdW-DF2": -2.78, "optB88-vdW": -2.52, "spread": "0.74 eV (23%)"}, "vibrations": "calculated", "notes_on_the_results": {"doubts": ["No barrier was found on the path to its product, so its rate is an upper limit.", "In its product's settled form a further bond (Al–C) is 41% longer than in the gas, and so has all but parted.", "Its reaction energy is that of a lower form of the product, to which no way was calculated."]}}, "log10_rate_of_the_fastest_reaction_per_site_per_second": {"r²SCAN+rVV10": [4.5, 4.4, 4.4], "rev-vdW-DF2": [4.5, 4.4, 4.4], "optB88-vdW": [4.5, 4.4, 4.4], "spread": [0.0, 0.0, 0.0]}, "other_reactions": [{"equation": "AlMe₃ → C₃H₈Al* + H*, by C–H scission", "doubts": ["Some of these results are doubtful; see the notes after them."], "r²SCAN+rVV10": {"reaction_energy_eV": -2.81}, "notes_on_the_results": {"doubts": ["Another proposed path, which might be lower, came to nothing in DFT."]}}]}, "SiO₂": {"cell": "1.45 nm², 101 atoms before the gas, 1×1 k-points and 540 eV", "whole_molecule": {"held_by": "1 bond between its Al and the face's O", "shortest_distances_Å": {"its Al to the face's O": 1.99}, "bader_charge_of_the_bound_molecule_e": 0.03, "binding_energy_eV": {"r²SCAN+rVV10": -1.15, "rev-vdW-DF2": -0.95, "optB88-vdW": -1.08, "HSE06-D3(BJ)": -1.1, "ωB97M-V": -1.09, "spread": "0.20 eV (17%)"}, "vibrations": "calculated", "desorption": {"log10_prefactor_per_second_at_250_C": 18.2, "log10_rate_constant_per_second": {"r²SCAN+rVV10": [5.7, 8.1, 9.7], "rev-vdW-DF2": [8.0, 10.0, 11.3], "optB88-vdW": [6.4, 8.7, 10.2], "HSE06-D3(BJ)": [6.2, 8.5, 10.0], "ωB97M-V": [6.4, 8.6, 10.2], "spread": [2.3, 1.9, 1.6]}}}, "fastest_reaction_by_r²SCAN+rVV10_at_250_C": {"equation": "O–H* + AlMe₃ → O–AlMe₂* + CH₄", "sort": "exchange of its Me with the face's O–H", "lengths_at_its_top_Å": {"O–H, parting": 1.19, "Al–C, parting": 2.09, "H–C, forming": 1.46, "Al–O, forming": 2.98}, "barrier_eV": {"r²SCAN+rVV10": 0.24, "rev-vdW-DF2": 0.16, "optB88-vdW": 0.15, "HSE06-D3(BJ)": 0.22, "ωB97M-V": 0.37, "spread": "0.22 eV (92%)"}, "reaction_energy_with_the_by_product_in_the_gas_eV": {"r²SCAN+rVV10": -2.43, "rev-vdW-DF2": -2.33, "optB88-vdW": -2.48, "HSE06-D3(BJ)": -2.44, "ωB97M-V": -2.39, "spread": "0.15 eV (6%)"}, "the_same_with_the_product_settled_to_a_lower_form_which_the_rates_do_not_use_eV": {"r²SCAN+rVV10": -2.74, "rev-vdW-DF2": -2.54, "optB88-vdW": -2.68, "HSE06-D3(BJ)": -2.66, "ωB97M-V": -2.68, "spread": "0.20 eV (7%)"}, "desorption_barrier_of_the_by_product_eV": {"r²SCAN+rVV10": 0.21, "rev-vdW-DF2": 0.2, "optB88-vdW": 0.3, "HSE06-D3(BJ)": 0.24, "ωB97M-V": 0.22, "spread": "0.10 eV (48%)"}, "vibrations": "calculated", "log10_prefactor_per_second_at_250_C": 12.9}, "log10_rate_of_the_fastest_reaction_per_site_per_second": {"r²SCAN+rVV10": [4.5, 4.4, 4.4], "rev-vdW-DF2": [4.5, 4.4, 4.4], "optB88-vdW": [4.5, 4.4, 4.4], "HSE06-D3(BJ)": [4.5, 4.4, 4.4], "ωB97M-V": [4.5, 4.4, 4.3], "spread": [0.0, 0.0, 0.1]}, "other_reactions": [{"equation": "AlMe₃ → AlC₂H₆* + CH₃*", "r²SCAN+rVV10": {"reaction_energy_eV": -2.67}}]}}, "comparison": {"about": "These are calculated steps on ideal slabs, and no forecast of whether or where a film grows, even where the methods agree. A rule that we built on such steps called 22 of 50 published cases of selective deposition rightly (44%), where always saying “no selectivity” gets 25. What follows comes from the same states as the rates above. The precursor's uptake is how often an empty site gains it for at least a second. Where the bound molecule stays that long, every collision is assumed to count, less any that a calculated saddle before that state turns back. Otherwise it's the collisions times the chance of its likeliest reaction that leaves its central atom there. It has a range where a product can fall back or carry that atom off, or where the whole molecule, if it ignored its neighbours, would fill most sites but leaves within a second, as the further step that uses that state up takes a second or no time. Where r²SCAN+rVV10 has a by-product leave within that second, its calculated exit is the further step, and gives no range.", "log10_of_the_precursor's_uptake_on_W(110)_over_that_on_SiO₂": {"r²SCAN+rVV10": [0.0, 0.0, 0.0], "rev-vdW-DF2": [0.0, 0.0, 0.0], "optB88-vdW": [0.0, 0.0, 0.0], "spread": [0.0, 0.0, 0.0]}, "at_250_C": "By r²SCAN+rVV10, on W(110) the precursor binds by 2.3 eV and stays, and is assumed to be taken up at every collision, which is an upper limit, as any barrier on its way in is left out. On SiO₂ the precursor is taken up by reacting (O–H* + AlMe₃ → O–AlMe₂* + CH₄), at about 10^4 s⁻¹. Its calculated uptake is within tenfold on the two by all 3 methods. It's over 1 s⁻¹ on both by all 3 methods."}, "run_times": {"about": "Measured hours of all the calculations that this pair draws on, most of which other records share. A card is a GPU.", "programs": ["dft", "dft", "PET-MAD-S 1.6.0", "simple-dftd3 1.7"], "r²SCAN+rVV10": {"core_hours": 173.56}, "rev-vdW-DF2": {"core_hours": 21.97}, "optB88-vdW": {"core_hours": 23.88}, "HSE06-D3(BJ)": {"core_hours": 0.72, "card_hours": 0.05}, "ωB97M-V": {"core_hours": 2.27, "card_hours": 0.08}, "searches, and other runs": {"core_hours": 86.06, "card_hours": 0.04}}}